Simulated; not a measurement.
{"material": "amorphous SiO₂/largely crystalline HfO₂ with an oxide layer of 75% Y and 25% Eu", "family": "dipole layers between amorphous silica and largely crystalline hafnia", "design": {"dopant": "Y", "codopant": "Eu", "share": 25}, "added_cations_1e14_per_cm2": {"Eu": 1.81, "Y": 5.44}, "method": "Learned potentials made this structure. NEP89 quenched the two films, and PET-MAD relaxed them, and then, with every mass set to 25 u, melted the middle of the stack at 5000 K, held it at 3200 K for 4.5 ps, cooled it to 1400 K in 9 ps and then to 100 K, and relaxed it. r²SCAN in VASP at 420 eV (PAW, Γ point, dipole correction) then relaxed it for up to 12 steps, towards 0.12 eV/Å. Atoms tagged 0 stayed where the potentials put them, and those tagged 2 moved as one body. A threshold shift is the vacuum step of a blank, which is the same stack with a layer of HfO₂, less this stack's. The learned potential is poor for open 4f shells, so it melted Y in place of Eu, and only the DFT relaxation tells the two apart. There Eu is trivalent, with its 4f electrons held in the core, so their levels are left out of the gap. Our DFT code has no PAW file of Eu, Gd or Yb with 4f in the core, so VASP calculated these cells. The undoped ones are our DFT code's.", "check_against_measurements": "This method missed its check: for six elements, differences between mean shifts were 0.32 V off, where 0.25 was allowed and predicting no change gives 0.44. That supports a large change's direction, and not its size. The other quantities are unchecked. No measured shift was compared for Eu. Measured with Y alone, in other stacks: −0.14 V for 0.1 nm of its oxide, and −0.22 V for 0.7 nm (Zheng et al., IEEE Transactions on Electron Devices, 2022).", "limits": "There is no silicon channel, gate metal or fixed charge, and the layer was put at the interface by hand. The potentials have no explicit long-range electrostatics. PET-MAD's energies favour large dipoles more than r²SCAN's do, so it probably exaggerates differences between layers. The slab's free faces can set its gap. The melt's height is fixed by an assumed volume for each oxide, which the added thickness mostly repeats.", "note": "This is one small glass. Its step scatters from glass to glass by 0.6 to 1.2 V, depending on the layer, so only the mean of many is a prediction. A state's shares are of its weight inside VASP's PAW spheres, and another division would give other shares.", "zero_of_the_shifts": "The blank only adds HfO₂ to HfO₂, which should shift nothing, yet its vacuum step lies 0.26 ± 0.05 V from that of the stack with no layer, for an unknown cause. So the zero of these shifts is unsure by about that much, and those from the blank were mostly more negative than the measured ones.", "threshold_shift_of_all_cells_V": {"mean": -0.601, "standard_error": 0.073, "cells": 128, "mean_from_the_stack_with_no_layer": -0.336}, "r2SCAN": {"vacuum_step_hafnia_less_silica_eV": 0.303, "slab_gap_eV": 2.788, "highest_filled_state_shares": {"Si": 0.0, "O": 0.92, "Hf": 0.01, "Y": 0.04, "Eu": 0.03}, "lowest_empty_state_shares": {"Si": 0.33, "O": 0.63, "Hf": 0.0, "Y": 0.04, "Eu": 0.0}, "threshold_shift_V": -1.722, "largest_force_left_eV_per_angstrom": 0.1, "dopants": {"Eu": {"effective_coordination_number": 5.56, "oxygen_bond_angstrom": 2.304, "share_of_its_oxygens_on_Si": 0.23, "share_of_its_oxygens_on_Hf": 0.62}, "Y": {"effective_coordination_number": 4.74, "oxygen_bond_angstrom": 2.225, "share_of_its_oxygens_on_Si": 0.43, "share_of_its_oxygens_on_Hf": 0.43}}, "Si_O_Si_bridges": 42, "oxygens_on_one_Si": 11, "O_O_bonds": 0}, "structure_from_the_learned_potentials": {"cell_angstrom": [10.5, 10.5, 29.0], "elements": "Si O O Si Si Si Si O O Si Si O Si O O O O O O Si O O Si O O O O Si O Si O Si O O O O O O Si O O O Si O Si O Si Si O Si O Si Si O O Si O O O O O O O Si O Si O O O O O O O O O Hf Hf Hf O O O Hf O Hf O Hf O Hf Hf Hf O O O Hf O O Hf Hf O O Hf Hf O O O Hf O O Hf O O Hf O O O O O Hf Hf O O Hf O O Hf O O Hf Hf O O O O O O O O O O O Hf O O O Y Y Y O O Y O O O O O Y O O Y Eu O Eu O O", "tags": "00011000001101010111011001100101111101110100111110001101111001001010101012121222221222212211211211212121112211121121212211221222211121121121112211111111111111111111", "positions_angstrom": [[0.76, 0.581, 5.792], [4.452, 4.374, 7.958], [8.65, 3.185, 6.681], [3.769, 2.919, 13.944], [10.244, 4.909, 10.259], [4.683, 7.5, 6.491], [5.706, 1.906, 5.884], [0.191, 9.733, 6.498], [2.17, 0.05, 5.139], [8.631, 1.666, 6.092], [6.355, 6.714, 10.6], [4.988, 7.524, 10.171], [9.533, 9.768, 7.641], [9.434, 5.39, 14.287], [4.379, 6.017, 5.878], [0.669, 3.61, 10.657], [1.183, 1.844, 6.717], [7.159, 4.998, 16.308], [9.256, 5.101, 11.54], [10.179, 10.053, 10.755], [5.341, 3.475, 5.619], [6.961, 7.355, 11.902], [7.561, 2.399, 12.15], [3.704, 10.429, 7.394], [3.813, 7.754, 7.847], [7.79, 3.686, 13.176], [0.493, 6.333, 10.119], [9.352, 4.511, 7.284], [2.787, 3.875, 5.981], [10.395, 2.428, 11.444], [4.206, 8.718, 5.501], [9.255, 4.477, 13.045], [10.112, 9.966, 9.138], [5.868, 5.146, 10.837], [10.338, 3.133, 12.974], [8.758, 10.086, 11.52], [7.197, 1.58, 5.341], [8.04, 9.324, 14.129], [3.317, 4.212, 9.104], [6.148, 2.576, 11.416], [8.646, 0.603, 7.334], [4.37, 3.932, 12.8], [1.56, 3.396, 6.928], [2.054, 3.38, 8.473], [3.624, 7.264, 9.39], [3.949, 3.367, 10.308], [1.284, 7.436, 11.044], [5.104, 3.838, 11.372], [2.484, 8.131, 10.141], [7.62, 7.162, 7.64], [9.89, 1.242, 5.098], [4.726, 0.668, 8.424], [8.709, 10.388, 13.143], [2.958, 1.621, 13.352], [8.622, 8.436, 7.637], [2.784, 7.474, 13.586], [7.236, 6.781, 9.183], [4.648, 0.407, 9.927], [0.059, 3.206, 18.441], [9.582, 4.357, 8.88], [0.354, 4.46, 6.649], [0.388, 8.738, 11.328], [4.675, 0.869, 5.164], [4.265, 4.461, 6.333], [10.163, 0.283, 13.672], [3.661, 10.243, 5.769], [3.046, 5.744, 9.513], [8.454, 5.859, 7.056], [1.833, 6.751, 12.392], [5.608, 1.663, 7.501], [8.794, 2.352, 11.079], [6.298, 7.531, 6.753], [2.409, 4.976, 20.202], [6.6, 1.521, 23.899], [2.518, 9.058, 13.361], [5.162, 1.52, 22.374], [3.634, 10.471, 19.735], [10.417, 5.015, 22.369], [6.274, 10.269, 22.087], [9.045, 5.014, 23.838], [3.748, 6.775, 21.894], [10.412, 1.519, 22.371], [4.77, 10.488, 18.069], [5.159, 8.521, 22.379], [3.746, 10.273, 21.891], [7.747, 10.268, 23.472], [9.006, 3.26, 21.886], [3.678, 6.606, 19.718], [7.75, 6.767, 23.472], [7.75, 3.264, 23.47], [9.235, 1.83, 15.718], [9.696, 8.354, 16.369], [3.789, 8.525, 23.851], [0.963, 5.063, 18.738], [4.984, 6.599, 18.146], [9.0, 6.77, 21.887], [8.732, 10.201, 19.819], [6.337, 1.541, 18.502], [1.348, 8.52, 23.899], [10.135, 4.957, 20.318], [2.497, 6.77, 23.476], [8.937, 3.18, 19.73], [6.283, 3.268, 22.078], [7.501, 6.953, 18.011], [7.685, 4.979, 19.751], [3.711, 3.428, 19.649], [1.034, 3.267, 22.078], [6.606, 5.016, 23.899], [0.94, 1.311, 18.379], [1.698, 1.18, 16.57], [0.595, 5.138, 16.565], [2.499, 3.267, 23.473], [5.188, 3.285, 18.21], [10.069, 8.516, 20.151], [1.026, 6.769, 22.086], [9.917, 10.446, 18.115], [1.024, 10.27, 22.085], [8.643, 6.818, 19.822], [2.495, 10.271, 23.475], [9.041, 8.52, 23.842], [6.02, 8.808, 16.207], [6.105, 8.447, 18.228], [3.79, 1.52, 23.848], [3.755, 3.266, 21.89], [6.416, 4.999, 18.182], [6.275, 6.77, 22.088], [1.353, 5.017, 23.899], [10.411, 8.52, 22.371], [5.166, 5.017, 22.375], [7.705, 3.071, 18.031], [7.631, 1.172, 13.18], [2.782, 4.263, 17.846], [8.996, 10.27, 21.885], [4.986, 5.044, 20.208], [4.967, 1.571, 20.205], [6.601, 8.519, 23.902], [2.516, 1.803, 19.568], [7.377, 10.141, 18.253], [1.348, 1.523, 23.9], [4.567, 8.536, 19.99], [2.416, 5.184, 16.062], [10.175, 1.42, 20.255], [3.794, 5.018, 23.844], [9.04, 1.514, 23.844], [8.513, 10.215, 16.244], [4.802, 0.263, 15.706], [9.109, 6.3, 16.275], [7.447, 8.468, 20.037], [0.523, 0.963, 11.114], [6.165, 8.121, 13.827], [2.15, 6.882, 18.428], [5.144, 10.03, 13.638], [10.004, 6.507, 18.359], [1.96, 9.945, 18.887], [6.597, 1.154, 16.427], [0.706, 1.805, 14.781], [2.356, 6.888, 15.053], [4.974, 2.451, 14.902], [3.648, 10.381, 12.221], [7.381, 2.946, 15.535], [2.567, 3.716, 14.748], [0.594, 8.452, 18.058], [4.335, 7.121, 13.388], [7.669, 1.499, 20.029]]}, "structure_after_r2SCAN": {"cell_angstrom": [10.5, 10.5, 29.0], "elements": "Si O O Si Si Si Si O O Si Si O Si O O O O O O Si O O Si O O O O Si O Si O Si O O O O O O Si O O O Si O Si O Si Si O Si O Si Si O O Si O O O O O O O Si O Si O O O O O O O O O Hf Hf Hf O O O Hf O Hf O Hf O Hf Hf Hf O O O Hf O O Hf Hf O O Hf Hf O O O Hf O O Hf O O Hf O O O O O Hf Hf O O Hf O O Hf O O Hf Hf O O O O O O O O O O O Hf O O O Y Y Y O O Y O O O O O Y O O Y Eu O Eu O O", "tags": "00011000001101010111011001100101111101110100111110001101111001001010101012121222221222212211211211212121112211121121212211221222211121121121112211111111111111111111", "positions_angstrom": [[0.76, 0.581, 5.792], [4.452, 4.374, 7.958], [8.65, 3.185, 6.681], [3.797, 2.767, 13.843], [10.281, 4.943, 10.22], [4.683, 7.5, 6.491], [5.706, 1.906, 5.884], [0.191, 9.733, 6.498], [2.17, 0.05, 5.139], [8.631, 1.666, 6.092], [6.368, 6.656, 10.564], [5.016, 7.499, 10.152], [9.533, 9.768, 7.641], [9.41, 5.367, 14.14], [4.379, 6.017, 5.878], [0.732, 3.67, 10.631], [1.183, 1.844, 6.717], [7.121, 4.687, 16.136], [9.254, 5.112, 11.454], [10.233, 10.077, 10.694], [5.341, 3.475, 5.619], [7.029, 7.248, 11.856], [7.603, 2.368, 11.954], [3.704, 10.429, 7.394], [3.813, 7.754, 7.847], [7.779, 3.644, 12.996], [0.505, 6.381, 10.066], [9.352, 4.511, 7.284], [2.787, 3.875, 5.981], [10.456, 2.435, 11.348], [4.206, 8.718, 5.501], [9.24, 4.433, 12.925], [10.21, 9.934, 9.08], [5.854, 5.103, 10.76], [10.333, 3.106, 12.887], [8.746, 10.081, 11.324], [7.197, 1.58, 5.341], [8.064, 9.281, 13.928], [3.312, 4.215, 9.105], [6.213, 2.538, 11.184], [8.646, 0.603, 7.334], [4.512, 3.793, 12.768], [1.56, 3.396, 6.928], [2.054, 3.38, 8.473], [3.638, 7.261, 9.393], [3.924, 3.345, 10.292], [1.288, 7.452, 11.039], [5.143, 3.769, 11.298], [2.531, 8.144, 10.176], [7.62, 7.162, 7.64], [9.89, 1.242, 5.098], [4.726, 0.668, 8.424], [8.713, 10.361, 12.958], [2.959, 1.537, 13.155], [8.622, 8.436, 7.637], [2.793, 7.398, 13.577], [7.237, 6.75, 9.156], [4.647, 0.347, 9.914], [0.093, 2.826, 18.206], [9.582, 4.357, 8.88], [0.354, 4.46, 6.649], [0.432, 8.777, 11.314], [4.675, 0.869, 5.164], [4.265, 4.461, 6.333], [10.211, 0.267, 13.345], [3.661, 10.243, 5.769], [3.039, 5.751, 9.498], [8.454, 5.859, 7.056], [1.802, 6.73, 12.376], [5.608, 1.663, 7.501], [8.866, 2.345, 10.929], [6.298, 7.531, 6.753], [2.455, 4.642, 19.961], [6.653, 1.149, 23.643], [2.526, 8.994, 13.448], [5.215, 1.148, 22.117], [3.676, 10.111, 19.518], [10.471, 4.644, 22.113], [6.328, 9.897, 21.83], [9.098, 4.642, 23.581], [3.802, 6.404, 21.638], [10.465, 1.148, 22.114], [4.816, 10.116, 17.875], [5.213, 8.15, 22.123], [3.8, 9.901, 21.635], [7.801, 9.897, 23.215], [9.06, 2.888, 21.63], [3.732, 6.224, 19.458], [7.803, 6.396, 23.215], [7.804, 2.893, 23.213], [9.254, 1.52, 15.528], [9.61, 8.018, 16.134], [3.842, 8.153, 23.595], [0.983, 4.652, 18.528], [5.027, 6.237, 17.9], [9.053, 6.398, 21.631], [8.811, 9.839, 19.583], [6.385, 1.186, 18.32], [1.401, 8.148, 23.642], [10.188, 4.566, 20.083], [2.551, 6.398, 23.22], [8.972, 2.817, 19.503], [6.336, 2.896, 21.822], [7.529, 6.588, 17.852], [7.756, 4.625, 19.546], [3.737, 3.057, 19.41], [1.087, 2.896, 21.822], [6.659, 4.644, 23.643], [0.996, 0.946, 18.174], [1.764, 0.874, 16.353], [0.645, 4.819, 16.35], [2.552, 2.896, 23.216], [5.229, 2.918, 18.011], [10.129, 8.156, 19.893], [1.08, 6.398, 21.829], [9.973, 10.106, 17.872], [1.078, 9.899, 21.829], [8.703, 6.48, 19.604], [2.548, 9.899, 23.219], [9.094, 8.148, 23.586], [6.09, 8.479, 16.036], [6.157, 8.101, 18.049], [3.844, 1.148, 23.591], [3.809, 2.894, 21.634], [6.446, 4.634, 18.026], [6.328, 6.399, 21.832], [1.407, 4.645, 23.642], [10.465, 8.149, 22.115], [5.22, 4.645, 22.118], [7.726, 2.734, 17.845], [7.636, 1.148, 13.002], [2.798, 3.815, 17.657], [9.05, 9.899, 21.628], [5.03, 4.691, 19.942], [5.019, 1.19, 19.974], [6.654, 8.147, 23.645], [2.576, 1.424, 19.35], [7.411, 9.793, 18.072], [1.401, 1.151, 23.644], [4.611, 8.156, 19.737], [2.488, 5.05, 16.039], [10.244, 1.049, 20.007], [3.847, 4.647, 23.587], [9.094, 1.143, 23.588], [8.506, 9.922, 16.077], [4.743, 0.007, 15.578], [9.064, 5.961, 16.163], [7.503, 8.121, 19.825], [0.586, 0.994, 10.951], [6.213, 7.968, 13.763], [2.275, 6.396, 18.015], [5.176, 9.871, 13.525], [10.083, 6.151, 18.166], [2.018, 9.588, 18.651], [6.596, 0.81, 16.26], [0.722, 1.67, 14.66], [2.409, 6.779, 15.038], [4.961, 2.168, 14.782], [3.643, 10.22, 12.15], [7.33, 2.636, 15.312], [2.669, 3.615, 14.662], [0.7, 8.082, 17.683], [4.33, 7.059, 13.261], [7.742, 1.136, 19.808]]}, "run_times": ["melt and quench of 2 cells with the learned potential PET-MAD, 64 runs (164 atoms): 2,312 to 5,777 s each on 4 vCPUs (AMD EPYC, Intel Xeon).", "r²SCAN relaxation in VASP, 128 runs (164 atoms): 1,114 to 4,416 s each on 16 vCPUs (AMD EPYC, Intel Xeon).", "HSE06 single point in VASP, 4 runs (164 atoms): 1,417 to 2,151 s each on 16 vCPUs (AMD EPYC)."]}